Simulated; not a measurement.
{"formula": "CsCeMo2O8", "space_group": "P-3m1", "property": "effective masses", "method": {"name": "r²SCAN+U without spin–orbit coupling or phonons, as the bare bands' conductivity masses, averaged over each edge's carriers at 300 K", "program": "The DFT code and BoltzTraP2 26.3.1"}, "notes": ["A carrier's mass is the harmonic mean over directions.", "The distance to the next band is the least at one k-point, among the states within 0.1 eV of the edge.", "A density-of-states mass is that of one band with both spins which would hold as many carriers.", "The moments are held in their order, which a real crystal may have lost at 300 K. Another order, even of nearly the same energy, can halve or double a heavy mass.", "Values are capped at 50 mₑ. A heavier mass is only rough, and the interpolation's noise can make it far too light.", "These masses can depend strongly on the U, and with the same U two codes differed by a quarter in one of our tests. Real carriers in such a crystal may hop as small polarons, which are left out.", "The remaining notes are on the crystal's structure and ground state.", "In our tests on UO₂, CeO₂ and CeF₃, the gap in r²SCAN+U was about 1 to 3 eV too narrow (against the measured gaps in Chen and Kaltsoyannis, J. Phys. Chem. C 126, 11426, 2022; Lukens et al., Chemical Science, 2023; and Itoh et al., Journal of Luminescence, 2009).", "r²SCAN+U can choose the wrong magnetic order, or give one to a crystal that really has none."], "caution": "Some of these results are doubtful; see the notes after them.", "values": {"electron_mass_mₑ": 2.2, "electron_masses_by_direction_mₑ": {"in the ab plane": 1.6, "along c": 6.4}, "electron_density_of_states_mass_mₑ": 2.4, "effective_density_of_conduction_states_at_300_K_per_cm3": 9.2e+19, "conduction_bottom_at": "Γ", "distance_to_the_next_conduction_band_of_its_spin_eV": 0.0, "distance_to_the_conduction_bottom_of_the_other_spin_eV": 0.04, "hole_mass_mₑ": "over 50", "hole_masses_by_direction_mₑ": {"in the ab plane": "over 50", "along c": "over 50"}, "hole_density_of_states_mass_mₑ": 25, "effective_density_of_valence_states_at_300_K_per_cm3": 3.1e+21, "valence_top_at": "K", "distance_to_the_next_valence_band_of_its_spin_eV": "over 3", "distance_to_the_valence_top_of_the_other_spin_eV": "over 3"}, "structure": {"cell": {"a": 6.131, "c": 8.32}, "sites": [["Cs", "1a", 0, 0, 0], ["Ce", "1b", 0, 0, 0.5], ["Mo", "2d", "1/3", "2/3", 0.2522], ["O", "2d", "1/3", "2/3", 0.0452], ["O", "6i", 0.1746, 0.8254, 0.3219]], "relaxed_in": "r²SCAN+U (U = 1 eV on Ce and 2.7 eV on Mo)", "starting_structure": "a calculated one from the Open Quantum Materials Database"}, "ground_state": {"method": "r²SCAN+U", "program": "dft", "energy_above_hull_meV_per_atom": 32, "magnetic_order": "ferromagnetic", "kind_of_order_is_decided_in_this_method": false}, "notes_on_the_results": {"notes": ["Two bands of one spin meet at the conduction bottom, to within 5 meV.", "The valence band comes within 0.02 eV of its top at Γ too.", "Holes, whose edge lies at K: 1900 mₑ in the ab plane and 2600 along c, with a harmonic mean of 2000. Their band comes within 0.02 eV of that edge at Γ, where the gap counts as direct. Their density-of-states mass, that of one band with both spins which would hold as many carriers as all their valleys do, is 24.8 mₑ. At the edge's own wavevector, the next band of its spin lies 3.32 eV lower. Among the states within 0.1 eV of the edge, that vertical distance falls to about 3.20 eV. The other spin's edge lies about 3.21 eV lower.", "The gap of these bands, 1.41 eV, is well under HSE06's, 2.98, so their edges may be other states than the real ones, or have other shapes.", "The conduction band may be cerium's 4f, which r²SCAN misplaces.", "The remaining notes are on the crystal's structure and ground state.", "The crystal lies 32 meV per atom above another structure of this formula, one built by analogy with a form of CsNdMo₂O₈, in space group P2/c.", "The magnetic order is undecided, since the lowest states are too close to rank with confidence."], "on_the_method": {"known_error": "We have no test on magnets or on bands as narrow as its holes', whose masses depend strongly on the functional and the U, and whose real carriers often hop as small polarons."}}, "run_times": {"this_property": ["r²SCAN+U single point with band energies, 5 runs (12 atoms, 144 k-points, spin-polarised): from 24 s (bands at 46 k-points) to 92 s (bands at 320 k-points) on 16 vCPUs (Intel Xeon), summing to 3.7 min.", "BoltzTraP2, band interpolation and Boltzmann transport (12 atoms, 9 bands, 138 irreducible k-points): 4 s on 4 vCPUs (AMD EPYC).", "Together these used 59 vCPU-minutes."]}}